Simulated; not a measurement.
{"formula": "AgHg2I5", "space_group": "P1", "property": "electric field gradients and quadrupole couplings", "method": {"name": "r²SCAN+rVV10", "program": "dft", "known_error": "These runs use's own PAW data, which differ from the ground state's."}, "notes": ["The gradients are for atoms at rest. Vzz is the tensor's principal value of largest size. A coupling is the size of eQVzz/h, for the isotope's tabulated quadrupole moment Q (Stone, IAEA, INDC(NDS)-0833, 2021). A site's number counts its element's sites in the structure's order.", "Spin–orbit coupling is left out, which can move the gradients at and beside Hg and I. In our tests it moved some heavy elements' by next to nothing, and Bi's in Bi₂Se₃ by over half.", "The remaining notes are on the crystal's structure and ground state.", "r²SCAN+rVV10 puts Cu's and Ag's filled d levels too high, so such a compound's gap is typically 1 to 2 eV too narrow, and can close.", "With spin–orbit coupling a gap in r²SCAN+rVV10 is usually too narrow, so it needn't be nearer the real one than the gap without."], "caution": "Some of these results are doubtful; see the notes after them.", "values": {"sites": {"Ag": {"Vzz_1e21_V_per_m2": 8.69, "asymmetry": 0.35}, "Hg1": {"Vzz_1e21_V_per_m2": -35.3, "asymmetry": 0.28, "Vzz_axis": "at 13° to its shortest bond (to I)", "isotope": "201Hg", "quadrupole_coupling_size_MHz": 331, "highest_NQR_line_MHz": 168}, "Hg2": {"Vzz_1e21_V_per_m2": 20.0, "asymmetry": 0.49, "Vzz_axis": "at 78° to its shortest bond (to I)", "isotope": "201Hg", "quadrupole_coupling_size_MHz": 187, "highest_NQR_line_MHz": 97.2}, "I1": {"Vzz_1e21_V_per_m2": -45.7, "asymmetry": 0.85, "isotope": "127I", "quadrupole_coupling_size_MHz": 760, "highest_NQR_line_MHz": 206}, "I2": {"Vzz_1e21_V_per_m2": 46.5, "asymmetry": 0.79, "isotope": "127I", "quadrupole_coupling_size_MHz": 773, "highest_NQR_line_MHz": 211}, "I3": {"Vzz_1e21_V_per_m2": 51.1, "asymmetry": 0.94, "isotope": "127I", "quadrupole_coupling_size_MHz": 850, "highest_NQR_line_MHz": 227}, "I4": {"Vzz_1e21_V_per_m2": 63.1, "asymmetry": 0.66, "isotope": "127I", "quadrupole_coupling_size_MHz": 1049, "highest_NQR_line_MHz": 294}, "I5": {"Vzz_1e21_V_per_m2": -27.4, "asymmetry": 0.99, "isotope": "127I", "quadrupole_coupling_size_MHz": 456, "highest_NQR_line_MHz": 121}}}, "structure": {"cell": {"a": 7.032, "b": 6.985, "c": 7.895, "alpha": 69.1, "beta": 68.37, "gamma": 61.38}, "sites": [["Ag", "1a", 0, 0, 0], ["Hg", "1a", 0.0852, 0.4625, 0.599], ["Hg", "1a", 0.4507, 0.9143, 0.3343], ["I", "1a", 0.1033, 0.8665, 0.6345], ["I", "1a", 0.3589, 0.0794, 0.9837], ["I", "1a", 0.5167, 0.262, 0.4166], ["I", "1a", 0.7115, 0.4406, 0.8511], ["I", "1a", 0.9091, 0.6357, 0.2376]], "relaxed_in": "r²SCAN+rVV10", "starting_structure": "a calculated one from the Alexandria database"}, "ground_state": {"method": "r²SCAN+rVV10", "program": "dft", "energy_above_hull_meV_per_atom": 36, "magnetic_order": "none"}, "notes_on_the_results": {"notes": ["We haven't compared a gradient at Hg1 and Hg2 with measurement, so the known error doesn't cover it.", "Where the asymmetry is near 1, Vzz's sign and axis say little.", "The remaining notes are on the crystal's structure and ground state.", "The crystal's relaxation moved far from the starting structure."]}, "run_times": {"this_property": ["r²SCAN+rVV10 single point with electric field gradients (8 atoms, 144 k-points): 54 s on 4 vCPUs (Intel Xeon)."]}}